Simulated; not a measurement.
{"formula": "SrCa6O(PO4)4", "space_group": "R-3m", "property": "Seebeck coefficient against doping and temperature", "of": {"carriers": "holes"}, "method": {"name": "Boltzmann equation at a constant relaxation time, on HSE06's bands with spin–orbit coupling, as our own script fitted them to its levels and r²SCAN's", "program": "The DFT code and BoltzTraP2 26.3.1", "known_error": "In our only tests with gaps over 1 eV in r²SCAN, on three oxides and TiCoSb, whose gaps reach 2.2 eV, it fell short of all 14 measured coefficients, typically by a third. Our checks add no k-points between the lines that a note describes, so a value can occasionally be off by several times what they show, above all where many bands cross near an edge, as in a supercell."}, "notes": ["Each mass is that of one parabolic band with as many holes and the same conductivity or Seebeck coefficient.", "While one sign of carrier conducts, the coefficient depends on how the relaxation time changes with energy, and not on its length. The second set of values has scattering in proportion to the density of states, which in doped crystals missed measurements by more, nearly always falling short, and sometimes had the wrong sign.", "Doping only moves the Fermi level in the static crystal's bands, which is crude at 10²¹ per cm³. Phonon drag and polarons are left out, and whether the crystal can be so doped or so heated isn't calculated.", "The remaining notes are on the crystal's structure and ground state.", "The gap in r²SCAN is typically 20 to 30% too narrow, by our tests."], "caution": "Some of these results are doubtful; see the notes after them.", "structure": {"cell": {"a": 7.046, "c": 25.005}, "sites": [["Sr", "3a", 0, 0, 0], ["Ca", "18h", 0.1556, 0.8444, 0.4358], ["P", "6c", 0, 0, 0.1323], ["P", "6c", 0, 0, 0.3177], ["O", "3b", 0, 0, 0.5], ["O", "6c", 0, 0, 0.1942], ["O", "6c", 0, 0, 0.3798], ["O", "18h", 0.1191, 0.8809, 0.1133], ["O", "18h", 0.1186, 0.8814, 0.7039]], "relaxed_in": "r²SCAN", "starting_structure": "a guess, made by putting other elements into another crystal's structure, and relaxing or resizing it with learned potentials"}, "values": {"net_doping_per_cm3": [1e+18, 1e+19, 1e+20, 1e+21], "seebeck_coefficient_microvolt_per_K": {"300 K": [809, 611, 412, 207], "600 K": [816, 617, 418, 213], "900 K": [816, 618, 419, 214]}, "seebeck_coefficient_with_scattering_by_density_of_states_microvolt_per_K": {"300 K": [857, 658, 459, 253], "600 K": [841, 643, 444, 237], "900 K": [831, 633, 434, 227]}, "seebeck_coefficient_by_axis_microvolt_per_K": {"a": {"300 K": [809, 611, 412, 207], "600 K": [816, 617, 418, 213], "900 K": [816, 617, 418, 213]}, "c": {"300 K": [null, null, null, null], "600 K": [null, null, null, null], "900 K": [null, null, null, null]}}, "conductivity_over_relaxation_time_1e18_per_ohm_m_s": {"300 K": [0.0019, 0.019, 0.19, 1.9], "600 K": [0.0016, 0.016, 0.16, 1.5], "900 K": [0.0013, 0.013, 0.13, 1.2]}, "conductivity_over_relaxation_time_by_axis_1e18_per_ohm_m_s": {"a": {"300 K": [0.0029, 0.029, 0.29, 2.8], "600 K": [0.0024, 0.024, 0.23, 2.3], "900 K": [0.0019, 0.019, 0.19, 1.8]}, "c": {"300 K": [null, null, null, null], "600 K": [null, null, null, null], "900 K": [null, null, null, null]}}, "fermi_level_below_the_valence_band_top_eV": {"300 K": [-0.21, -0.15, -0.09, -0.02], "600 K": [-0.43, -0.31, -0.19, -0.07], "900 K": [-0.67, -0.49, -0.31, -0.12]}, "conductivity_mass_in_electron_masses": {"300 K": [15, 15, 15, 15], "600 K": [18, 18, 18, 19], "900 K": [22, 22, 22, 23]}, "seebeck_mass_in_electron_masses": {"300 K": [12, 12, 11, 10], "600 K": [6.1, 6.0, 6.0, 5.4], "900 K": [4.1, 4.1, 4.0, 3.6]}, "highest_power_factor_over_relaxation_time_1e10_W_per_m_K2_s": {"300 K": 8.0, "600 K": 6.9, "900 K": 5.6}, "doping_at_that_power_factor_per_cm3": {"300 K": 1e+21, "600 K": 1e+21, "900 K": 1e+21}, "seebeck_coefficient_at_that_power_factor_microvolt_per_K": {"300 K": 207, "600 K": 213, "900 K": 214}, "gap_of_these_bands_eV": 5.95}, "ground_state": {"method": "r²SCAN", "program": "dft", "energy_above_hull_meV_per_atom": 0, "magnetic_order": "none"}, "notes_on_the_results": {"notes": ["The holes are so heavy that they may hop rather than move in bands, which the calculation assumes.", "The bands are r²SCAN's, corrected by a fit to HSE06's own levels at 34 k-points. Near the edges the fit misses a point that is left out of it by about 1 meV, on average.", "The bands have a gap of 5.95 eV, against a gap of 4.89 eV in r²SCAN with spin–orbit coupling.", "Within 0.3 eV of their top, the valence bands have maxima at Γ (one valley) and at Γ (one valley, 0.02 eV lower).", "The sums count the calculated bands' states within 1.2 eV of the band edges, with BoltzTraP2's limit on the Fermi function's argument (fd._FD_XMAX) set to 60. For the second set, our script finds the mean squared velocity at each energy in bins of 0.005 meV, on up to eight randomly shifted k-meshes.", "BoltzTraP2 interpolated the bands from 321 k-points that symmetry leaves distinct, and misses further points near the edges by about 1 meV. The crystal's lattice planes lie up to 8.3 Å apart, so each k-point near a band edge was put on a line of 16 across the zone, at right angles to those planes. As a check, the sums were repeated with lines of half as many, and with a Fourier series that is smoother from one line to the next, each time with other random shifts. That changes the given tables of Seebeck coefficients and conductivities by 1% or less, with a coefficient's size taken as at least 86 μV/K and at most 500. The values along an axis are null wherever it conducts under 2% as well as the best, since the fit's errors of a few meV can exceed the bands' own dispersion along it.", "The values without an axis are for grains of all orientations side by side. It can conduct under 5% as well along c as it does at best, so the coefficient there is of little use.", "The highest power factor is sought among the dopings of 10¹⁷ to 10²¹ per cm³ that give the coefficient the carriers' own sign, and leave the Fermi level within 0.5 eV of the gap. At 300, 600 and 900 K it is still rising at one of those limits."]}, "run_times": {"this_property": ["r²SCAN+SOC single point with band energies, 5 runs (28 atoms, 36 k-points): from 21 s (bands at 4 k-points) to 81 s (bands at 50 k-points) on 16 vCPUs, summing to 4.4 min.", "Gaussian-process model of a hybrid's correction to the bands, 3 runs: 1 s each on 4 vCPUs (AMD EPYC), summing to 3 s.", "HSE06+SOC single point with band energies, 5 runs (28 atoms, 16 k-points, bands at 6 k-points, light settings): 2.0 to 2.5 min each on 32 vCPUs (Intel Xeon), summing to 11 min.", "r²SCAN+SOC single point with band energies, 4 runs (28 atoms, 36 k-points): from 66 s (bands at 68 k-points) to 3.8 min (bands at 69 k-points) on 16 vCPUs (Intel Xeon), summing to 10 min.", "BoltzTraP2, band interpolation and Boltzmann transport, 3 runs (28 atoms, 7 bands): from 11 s (321 irreducible k-points) to 12 s (165 irreducible k-points) on 4 vCPUs (AMD EPYC), summing to 34 s.", "BoltzTraP2, band interpolation and search for valleys (28 atoms, 7 bands, 53 irreducible k-points): 2 s on 4 vCPUs (AMD EPYC).", "Together these used 9.7 vCPU-hours."]}}